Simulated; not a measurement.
{"formula": "ZnS2", "space_group": "Pa-3", "property": "Seebeck coefficient against doping and temperature", "of": {"carriers": "electrons"}, "method": {"name": "Boltzmann equation at a constant relaxation time, on r²SCAN's bands with spin–orbit coupling", "program": "The DFT code and BoltzTraP2 26.3.1", "known_error": "In our only tests with gaps over 1 eV in r²SCAN, on three oxides and TiCoSb, whose gaps reach 2.2 eV, it fell short of all 14 measured coefficients, typically by a third."}, "notes": ["BoltzTraP2 interpolated the bands from 227 k-points that symmetry leaves distinct, and misses further points near the edges by about 4 meV.", "Each mass is that of one parabolic band with as many electrons and the same conductivity or Seebeck coefficient.", "While one sign of carrier conducts, the coefficient depends on how the relaxation time changes with energy, and not on its length. The second set of values has scattering in proportion to the density of states, which in doped crystals missed measurements by more, nearly always falling short, and sometimes had the wrong sign.", "The highest power factor is sought among the dopings of 10¹⁷ to 10²¹ per cm³ that give the coefficient the carriers' own sign, and leave the Fermi level within 0.5 eV of the gap.", "Doping only moves the Fermi level in the static crystal's bands, which is crude at 10²¹ per cm³. Phonon drag and polarons are left out, and whether the crystal can be so doped or so heated isn't calculated.", "The remaining notes are on the crystal's structure and ground state.", "The gap in r²SCAN is typically 20 to 30% too narrow, by our tests."], "caution": "Some of these results are doubtful; see the notes after them.", "structure": {"cell": {"a": 5.949}, "sites": [["Zn", "4a", 0, 0, 0], ["S", "8c", 0.3994, 0.3994, 0.3994]], "relaxed_in": "r²SCAN", "starting_structure": "a calculated one from the Materials Project"}, "values": {"net_doping_per_cm3": [1e+18, 1e+19, 1e+20, 1e+21], "seebeck_coefficient_microvolt_per_K": {"300 K": [-599, -402, -212, -74], "600 K": [-695, -497, -302, -127], "900 K": [-748, -550, -353, -166]}, "seebeck_coefficient_with_scattering_by_density_of_states_microvolt_per_K": {"300 K": [-541, -344, -160, -32], "600 K": [-631, -433, -238, -67], "900 K": [-683, -485, -288, -102]}, "conductivity_over_relaxation_time_1e18_per_ohm_m_s": {"300 K": [0.049, 0.49, 4.8, 42], "600 K": [0.043, 0.43, 4.2, 37], "900 K": [0.035, 0.35, 3.4, 30]}, "undoped_seebeck_coefficient_microvolt_per_K": {"900 K": 184}, "undoped_seebeck_coefficient_with_scattering_by_density_of_states_microvolt_per_K": {"900 K": 560}, "undoped_conductivity_over_relaxation_time_1e18_per_ohm_m_s": {"900 K": 0.00029}, "undoped_carriers_of_each_sign_per_cm3": {"900 K": 3400000000000000.0}, "fermi_level_above_the_conduction_band_bottom_eV": {"300 K": [-0.11, -0.05, 0.01, 0.14], "600 K": [-0.29, -0.17, -0.05, 0.12], "900 K": [-0.49, -0.32, -0.13, 0.07]}, "conductivity_mass_in_electron_masses": {"300 K": [0.58, 0.58, 0.59, 0.67], "600 K": [0.66, 0.66, 0.67, 0.77], "900 K": [0.81, 0.81, 0.82, 0.94]}, "seebeck_mass_in_electron_masses": {"300 K": [2.3, 2.3, 2.3, 2.5], "600 K": [2.4, 2.4, 2.4, 2.4], "900 K": [2.4, 2.4, 2.4, 2.4]}, "highest_power_factor_over_relaxation_time_1e10_W_per_m_K2_s": {"300 K": 25, "600 K": 61, "900 K": 83}, "doping_at_that_power_factor_per_cm3": {"300 K": 3e+20, "600 K": 7e+20, "900 K": 9e+20}, "seebeck_coefficient_at_that_power_factor_microvolt_per_K": {"300 K": -127, "600 K": -156, "900 K": -175}, "gap_of_these_bands_eV": 1.81}, "ground_state": {"method": "r²SCAN", "program": "dft", "energy_above_hull_meV_per_atom": 145, "magnetic_order": "none"}, "notes_on_the_results": {"notes": ["The bands have a gap of 1.81 eV, against a gap of 1.81 eV without spin–orbit coupling.", "Within 0.3 eV of their bottom, the conduction bands have minima at a point near k = (0.23, 0.23, 0.23) (8 valleys) and at Γ (one valley, 0.20 eV higher). Here k is in the reciprocal axes of the conventional cell. Valleys with a barrier of under 15 meV between them count as one.", "The undoped values hang on the gap, and the coefficient above all on the assumption that electrons and holes have the same relaxation time. At 900 K they hold only for a perfect crystal, since a real one's defects can outnumber so few carriers. At 900 K the coefficient can be tens of μV/K off, since the sums count no state over 18 kT from the Fermi level. At 300 and 600 K the gap is too wide for the sums to give them."]}, "run_times": {"this_property": ["r²SCAN+SOC single point with band energies, 3 runs (12 atoms, 54 k-points): from 8 s (bands at 22 k-points) to 26 s (bands at 128 k-points) on 16 vCPUs (AMD EPYC), summing to 57 s.", "BoltzTraP2, band interpolation and Boltzmann transport (12 atoms, 10 bands, 227 irreducible k-points): 4 s on 4 vCPUs (AMD EPYC).", "BoltzTraP2, band interpolation and search for valleys (12 atoms, 10 bands, 227 irreducible k-points): 3 s on 4 vCPUs (AMD EPYC).", "Together these used 16 vCPU-minutes."]}}